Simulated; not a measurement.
{"formula": "Zr3Co8Al", "space_group": "R3m", "property": "Bader charges", "method": {"name": "r²SCAN, with Bader's analysis of the density", "program": "our DFT code", "known_error": "In our tests on over 100 crystals, our DFT code's and VASP's mean charges of an element differed by 0.01 e in the median, and by about 0.3 e at most, in perchlorates, where our DFT code's match a calculation with all the electrons."}, "notes": ["Sites are numbered by element in the order of the structure's list, and are given only where an element's atoms differ by 0.05 e or more.", "A Bader charge is not an oxidation state: in a salt it's usually smaller, and in an alloy it also counts how the atoms share the space.", "Our own script averages the atoms' charges, and gives any maximum of the density on a bond between two like atoms of a non-metal or metalloid to those atoms.", "Electrons between the atoms, as in an electride, count as an atom's unless the density has a maximum there.", "The remaining notes are on the crystal's structure and ground state.", "r²SCAN puts the magnetic metals Cr, Fe and Co too low in energy beside many of their compounds, so one that has been made can seem unstable, most of all where that element is among its competing phases.", "r²SCAN can give a metal moments that are too large, or that the real one lacks, and can choose the wrong order."], "structure": {"cell": {"a": 4.852, "c": 23.8}, "sites": [["Zr", "3a", 0, 0, 0], ["Zr", "3a", 0, 0, 0.1272], ["Zr", "3a", 0, 0, 0.5087], ["Co", "3a", 0, 0, 0.3163], ["Co", "3a", 0, 0, 0.8163], ["Co", "9b", 0.1658, 0.8342, 0.9], ["Co", "9b", 0.167, 0.833, 0.3987], ["Al", "3a", 0, 0, 0.6314]], "relaxed_in": "r²SCAN", "starting_structure": "a calculated one from the Materials Project"}, "values": {"mean_charges_e": {"Zr": 1.45, "Co": -0.65, "Al": 0.84}, "charges_of_unlike_sites_e": {"Zr1": 1.48, "Zr2": 1.43, "Zr3": 1.43}, "mean_basin_volumes_Å3": {"Zr": 13.4, "Co": 13.7, "Al": 11.4}}, "ground_state": {"method": "r²SCAN", "program": "our DFT code", "energy_above_hull_meV_per_atom": 65, "magnetic_order": "ferromagnetic"}, "run_times": {"this_property": ["Our DFT code, r²SCAN single point with Bader charges (12 atoms, 784 k-points, spin-polarised): 1.9 min on 16 vCPUs (Intel Xeon)."]}}